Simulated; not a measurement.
{"formula": "CaFe2As2", "space_group": "I4/mmm", "property": "phonon-limited electrical resistivity", "method": {"name": "An attempt at harmonic phonons and their coupling to the electrons by linear response in r²SCAN, without spin–orbit coupling, and then at the Boltzmann equation, whose result our own script scales to the converged plasma energy", "program": "dft", "known_error": "In our tests it gave 0.35 to 1.6 times the measured resistivities of 37 compounds, and typically 0.85 times."}, "notes": ["By Drude's formula, the resistivity is scaled from the plasma energy on the Fermi surface's mesh to the converged one. The mean free path isn't scaled, and its change with the mesh isn't given. With an eighth of the points on the mesh for the Fermi surface, the resistivity comes out within 1%, and the wire's differs by under 1%. The full mesh's density of states is within 3% of the converged one. The phonons' own mesh wasn't refined. At q = (0.5, 0, 0.5) in the reciprocal axes of the cell that is given, where a distortion would double the primitive cell, the phonons are merely interpolated, so an instability there could be missed.", "The remaining notes are on the crystal's structure and ground state.", "r²SCAN puts the magnetic metals Cr, Fe and Co too low in energy beside many of their compounds, so one that has been made can seem unstable, most of all where that element is among its competing phases.", "In square sheets of Fe in tetrahedra, r²SCAN gives moments that are too large, and often a gap. Real crystals with such sheets are mostly metals, with smaller moments or, as in FeSe and LiFeAs, no magnetic order.", "r²SCAN can give a metal moments that are too large, or that the real one lacks, and can choose the wrong order."], "caution": "The crystal's structure or ground state is in some doubt; see the notes after the results.", "structure": {"cell": {"a": 3.896, "c": 12.245}, "sites": [["Ca", "2a", 0, 0, 0], ["Fe", "4d", 0, 0.5, 0.25], ["As", "4e", 0, 0, 0.3672]], "relaxed_in": "r²SCAN", "starting_structure": "a calculated one from the Materials Project"}, "values": {"resistivity_300K_microohm_cm": null}, "ground_state": {"method": "r²SCAN", "program": "dft", "energy_above_hull_meV_per_atom": 7, "magnetic_order": "antiferromagnetic"}, "notes_on_the_results": {"notes": ["No value is given. The ground state has moments, which a run in PBEsol didn't keep, and this calculation is of the crystal without them.", "r²SCAN relaxes it to a rather different crystal. The run for the linear response has 3.6 times as many states at the Fermi level as the ground state's, so its coupling could be that of another state. Relaxed again, its volume is 13.0% smaller and its cell's proportions change by 20%. The run's numbers follow all the same. They may be far off.", "The DFT code relaxed the crystal again in r²SCAN, where its volume is 13.0% smaller and its cell's proportions change by 20%. Linear response gave its harmonic phonons and their coupling to the electrons, on a mesh that stands for a supercell 11 Å wide. The electrons' smearing of 0.4 eV, with which the phonons were calculated, can hide a weak charge-density wave. For the sums over the Fermi surface, the phonons and their coupling were interpolated onto a much denser mesh.", "By the Boltzmann equation, phonons give a perfect crystal 22.5 μΩ cm at 300 K, as the inverse of its mean conductivity. It is 28.1 in the plane of a and b, and 16.1 along c.", "Carriers, in r²SCAN: a plasma energy of 3.16 eV, 0.39 states per eV per atom at the Fermi level, and a root mean square speed of 0.40 × 10⁶ m/s. The plasma energy is a root mean square over directions. It is 2.85 in the plane of a and b, and 3.70 along c.", "Scattering: λ = 0.19, and λ_tr = 0.20 with each collision counted by how much it turns the current. Half of λ_tr comes from phonons under 16.7 meV. The lifetime, by Drude's formula, is 21.8 fs.", "In μΩ cm, the resistivity is 1207 λ_tr over the square of the plasma energy in eV, times 0.94 for how fully 300 K excites the phonons, and times 0.99 for the rest: the current favours the states that scatter least, and the bands change within kT of the Fermi level. With only the temperature and the phonons' excitation changed, as in Ziman's formula, it rises by 0.370% per K at 300 K, and falls to 3.28 μΩ cm at 77 K, where that formula errs high. Half of the resistivity at 77 K comes from phonons under 14.3 meV.", "The mean free path, weighted by the current, is 9.10 nm. A square wire 8 nm wide along c, the best of three directions at right angles, would have 31.5 μΩ cm, if its walls scatter every electron diffusely. Wires in other directions may differ: in our two tests on cubic metals, they gave up to 7% more in NiAl, and about twice as much in ReO₃.", "The remaining notes are on the crystal's structure and ground state.", "In its magnetic order, a distortion strains the crystal by up to 2.1%, which is averaged out in the structure that is given."]}, "run_times": {"this_property": ["r²SCAN single point, 2 runs (5 atoms): 5 s (100 k-points) and 16 s (1,125 k-points) on 4 vCPUs (Intel Xeon).", "r²SCAN relaxation, 2 runs (5 atoms): 11 s (512 k-points, 4 steps) and 17 s (400 k-points, 8 steps) on 4 vCPUs (Intel Xeon).", "r²SCAN DFPT electron–phonon coupling with its ground state, Boltzmann resistivity and Eliashberg equations (5 atoms, 432 k-points, 16-point q-mesh, 8,192-point fine k- and q-mesh): 36 min on 16 vCPUs (AMD EPYC).", "Together these used 9.7 vCPU-hours."]}}